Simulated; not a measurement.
{"material": "amorphous SiO₂/largely crystalline HfO₂ with an oxide layer of 50% In and 50% Li", "family": "dipole layers between amorphous silica and largely crystalline hafnia", "design": {"dopant": "Li", "codopant": "In", "share": 50}, "added_cations_1e14_per_cm2": {"In": 3.63, "Li": 3.63}, "method": "Learned potentials made this structure. NEP89 quenched the two films, and PET-MAD relaxed them, and then, with every mass set to 25 u, melted the middle of the stack at 5000 K, held it at 3200 K for 4.5 ps, cooled it to 1400 K in 9 ps and then to 100 K, and relaxed it. r²SCAN at 500 eV (PAW, Γ point, dipole correction) then relaxed it for up to 12 steps, towards 0.12 eV/Å. Atoms tagged 0 stayed where the potentials put them, and those tagged 2 moved as one body. The undoped stacks' and crystalline oxides' values were calculated beforehand in the DFT code, with the same PAW files. A threshold shift is the vacuum step of a blank, which is the same stack with a layer of HfO₂, less this stack's.", "check_against_measurements": "This method missed its check: for six elements, differences between mean shifts were 0.32 V off, where 0.25 was allowed and predicting no change gives 0.44. That supports a large change's direction, and not its size. The other quantities are unchecked. No measured shift was compared for In. No measured shift was compared for Li.", "limits": "There is no silicon channel, gate metal or fixed charge, and the layer was put at the interface by hand. The potentials have no explicit long-range electrostatics. PET-MAD's energies favour large dipoles more than r²SCAN's do, so it probably exaggerates differences between layers. The slab's free faces can set its gap. The melt's height is fixed by an assumed volume for each oxide, which the added thickness mostly repeats.", "note": "This is one small glass. Its step scatters from glass to glass by 0.6 to 1.2 V, depending on the layer, so only the mean of many is a prediction. A state's shares are as the DFT code divides it among the atoms, and another division would give other shares.", "zero_of_the_shifts": "The blank only adds HfO₂ to HfO₂, which should shift nothing, yet its vacuum step lies 0.26 ± 0.05 V from that of the stack with no layer, for an unknown cause. So the zero of these shifts is unsure by about that much, and those from the blank were mostly more negative than the measured ones.", "threshold_shift_of_all_cells_V": {"mean": -0.662, "standard_error": 0.074, "cells": 127, "mean_from_the_stack_with_no_layer": -0.394}, "r2SCAN": {"vacuum_step_hafnia_less_silica_eV": -1.399, "slab_gap_eV": 2.55, "highest_filled_state_shares": {"Si": 0.04, "O": 0.94, "Hf": 0.0, "In": 0.0, "Li": 0.02}, "lowest_empty_state_shares": {"Si": 0.03, "O": 0.5, "Hf": 0.06, "In": 0.4, "Li": 0.01}, "threshold_shift_V": -0.467, "largest_force_left_eV_per_angstrom": 0.109, "dopants": {"In": {"effective_coordination_number": 4.69, "oxygen_bond_angstrom": 2.12, "share_of_its_oxygens_on_Si": 0.31, "share_of_its_oxygens_on_Hf": 0.75}, "Li": {"effective_coordination_number": 3.0, "oxygen_bond_angstrom": 1.961, "share_of_its_oxygens_on_Si": 0.67, "share_of_its_oxygens_on_Hf": 0.5}}, "Si_O_Si_bridges": 41, "oxygens_on_one_Si": 14, "O_O_bonds": 0}, "structure_from_the_learned_potentials": {"cell_angstrom": [10.5, 10.5, 28.0], "elements": "Si O O O O Si O Si O O O O O O O O Si O O O O Si Si O Si Si Si Si O O O O O O O O O Si O O O Si Si O O O Si O Si Si Si Si O O Si O O O O O O O Si Si O O Si Si O Si O O O O O O O Hf O O O O O O Hf Hf Hf Hf Hf Hf Hf O O Hf Hf Hf Hf Hf Hf Hf Hf Hf Hf O O O O O Hf O O O Hf O O Hf O O O O O O O O O O O O O Hf O O Hf O O O O O Hf O O O O O In O In In O O O O O Li O Li Li Li O In", "tags": "0000011001100101111111111000100010000001101111100111010010010100111111102211121211121211122221211111122122122111212211122212221222112222111221121111111111111111", "positions_angstrom": [[9.438, 1.567, 7.259], [3.667, 6.087, 7.419], [10.252, 8.343, 5.639], [7.912, 2.169, 7.412], [0.241, 3.894, 8.54], [0.84, 9.285, 10.855], [5.722, 10.135, 10.055], [0.986, 3.529, 7.167], [6.335, 0.138, 7.174], [6.329, 5.748, 12.001], [7.612, 10.049, 11.803], [3.45, 8.221, 8.942], [4.907, 9.695, 5.282], [1.053, 2.209, 10.753], [9.073, 8.654, 8.138], [3.096, 3.778, 14.443], [2.325, 5.448, 11.396], [6.137, 1.686, 11.646], [1.449, 5.671, 10.045], [0.588, 3.15, 13.862], [10.335, 0.031, 11.136], [5.267, 6.603, 11.121], [7.705, 1.19, 11.825], [1.564, 8.738, 12.166], [10.408, 5.087, 9.667], [6.342, 1.71, 7.529], [2.511, 9.424, 8.352], [1.383, 8.343, 5.842], [7.07, 10.256, 15.007], [2.467, 2.821, 7.289], [5.47, 8.047, 7.222], [5.261, 2.635, 6.713], [9.247, 7.299, 13.215], [9.355, 0.16, 6.479], [1.267, 4.969, 6.493], [10.402, 2.577, 6.403], [9.43, 6.233, 8.879], [3.481, 10.419, 5.694], [10.253, 1.352, 8.653], [1.787, 9.968, 9.681], [5.335, 6.527, 9.478], [2.72, 5.62, 6.172], [2.007, 2.599, 14.168], [9.68, 4.632, 10.989], [5.861, 1.991, 9.049], [5.605, 8.14, 11.642], [2.549, 2.328, 11.352], [7.583, 8.795, 5.894], [6.082, 9.27, 6.358], [5.295, 1.195, 10.308], [6.678, 9.081, 10.878], [9.124, 7.712, 9.412], [2.229, 6.995, 5.408], [8.705, 1.854, 10.726], [9.071, 9.065, 6.55], [2.196, 9.582, 5.123], [3.725, 6.309, 11.552], [1.453, 8.596, 7.448], [3.56, 4.339, 5.506], [7.695, 8.053, 10.145], [3.37, 10.364, 7.334], [10.379, 8.101, 10.338], [4.518, 7.212, 8.231], [3.714, 2.834, 6.192], [8.231, 1.552, 13.285], [2.876, 3.898, 11.422], [5.604, 9.834, 15.521], [4.41, 3.967, 15.359], [2.653, 1.718, 12.898], [10.223, 1.403, 10.27], [3.728, 1.507, 10.569], [3.457, 1.497, 5.263], [0.265, 9.819, 20.85], [3.769, 2.045, 21.058], [3.78, 3.758, 16.929], [0.39, 3.449, 17.181], [8.653, 0.295, 18.265], [7.268, 0.572, 22.439], [8.607, 4.27, 13.901], [7.264, 9.818, 20.852], [0.37, 6.383, 15.518], [5.458, 8.648, 19.27], [3.478, 1.051, 18.398], [5.516, 6.979, 22.87], [7.27, 4.321, 18.714], [3.767, 0.571, 22.437], [9.361, 2.022, 17.56], [7.232, 9.381, 18.584], [1.956, 7.362, 16.759], [2.016, 8.41, 21.334], [9.017, 3.163, 21.354], [9.015, 4.537, 22.824], [2.018, 1.722, 22.874], [7.852, 5.949, 13.334], [5.517, 8.409, 21.334], [0.126, 9.613, 18.732], [2.212, 2.214, 17.526], [0.72, 7.468, 13.578], [5.812, 6.813, 16.43], [3.93, 4.948, 18.626], [3.795, 9.66, 18.559], [7.266, 5.829, 22.449], [3.766, 5.83, 22.448], [7.494, 6.308, 15.282], [9.016, 6.978, 22.87], [5.515, 9.784, 22.801], [5.527, 2.891, 14.884], [2.014, 4.537, 22.823], [5.517, 3.161, 21.355], [3.872, 6.718, 17.371], [9.035, 5.598, 18.2], [5.578, 10.03, 17.181], [0.266, 5.828, 22.447], [5.449, 3.53, 19.246], [3.764, 4.569, 20.869], [0.267, 0.572, 22.438], [0.159, 8.328, 17.222], [2.75, 9.271, 16.865], [2.425, 7.794, 14.764], [0.265, 4.57, 20.868], [5.516, 4.537, 22.823], [7.267, 4.571, 20.868], [1.752, 5.908, 18.278], [0.267, 2.047, 21.059], [9.019, 9.782, 22.802], [2.015, 6.978, 22.868], [4.931, 5.475, 15.155], [3.766, 7.293, 21.053], [0.265, 7.292, 21.051], [9.017, 8.408, 21.335], [5.255, 8.26, 15.204], [0.664, 0.946, 18.005], [2.018, 3.161, 21.354], [9.017, 1.721, 22.876], [7.266, 7.292, 21.052], [7.268, 2.047, 21.06], [9.092, 3.249, 19.265], [7.402, 7.991, 17.195], [0.275, 4.711, 18.759], [5.519, 1.722, 22.877], [2.017, 9.784, 22.803], [7.652, 3.212, 17.087], [8.987, 8.516, 19.287], [3.762, 9.818, 20.85], [7.598, 2.802, 14.959], [0.322, 9.496, 14.469], [9.131, 6.956, 16.597], [9.035, 10.44, 14.434], [2.151, 3.486, 19.158], [1.47, 5.859, 12.702], [4.412, 0.111, 14.71], [5.936, 5.696, 18.162], [9.194, 1.59, 15.671], [4.826, 1.557, 13.605], [2.11, 1.593, 15.488], [9.928, 3.691, 12.516], [0.012, 4.455, 15.029], [4.04, 7.065, 14.049], [1.986, 8.779, 19.218], [2.404, 9.995, 14.91]]}, "structure_after_r2SCAN": {"cell_angstrom": [10.5, 10.5, 28.0], "elements": "Si O O O O Si O Si O O O O O O O O Si O O O O Si Si O Si Si Si Si O O O O O O O O O Si O O O Si Si O O O Si O Si Si Si Si O O Si O O O O O O O Si Si O O Si Si O Si O O O O O O O Hf O O O O O O Hf Hf Hf Hf Hf Hf Hf O O Hf Hf Hf Hf Hf Hf Hf Hf Hf Hf O O O O O Hf O O O Hf O O Hf O O O O O O O O O O O O O Hf O O Hf O O O O O Hf O O O O O In O In In O O O O O Li O Li Li Li O In", "tags": "0000011001100101111111111000100010000001101111100111010010010100111111102211121211121211122221211111122122122111212211122212221222112222111221121111111111111111", "positions_angstrom": [[9.438, 1.567, 7.259], [3.667, 6.087, 7.419], [10.252, 8.343, 5.639], [7.912, 2.169, 7.412], [0.241, 3.894, 8.54], [0.853, 9.316, 10.83], [5.692, 10.098, 10.056], [0.986, 3.529, 7.167], [6.335, 0.138, 7.174], [6.348, 5.68, 11.913], [7.584, 10.069, 11.79], [3.45, 8.221, 8.942], [4.907, 9.695, 5.282], [1.018, 2.215, 10.731], [9.073, 8.654, 8.138], [3.086, 3.857, 14.288], [2.334, 5.448, 11.325], [6.081, 1.676, 11.615], [1.44, 5.684, 9.99], [0.599, 3.157, 13.72], [10.32, 0.039, 11.141], [5.286, 6.566, 11.082], [7.661, 1.21, 11.753], [1.641, 8.784, 12.106], [10.403, 5.09, 9.651], [6.342, 1.71, 7.529], [2.511, 9.424, 8.352], [1.383, 8.343, 5.842], [7.079, 10.398, 14.836], [2.467, 2.821, 7.289], [5.47, 8.047, 7.222], [5.261, 2.635, 6.713], [9.27, 7.333, 13.126], [9.355, 0.16, 6.479], [1.267, 4.969, 6.493], [10.402, 2.577, 6.403], [9.43, 6.233, 8.879], [3.481, 10.419, 5.694], [10.253, 1.352, 8.653], [1.778, 10.004, 9.653], [5.362, 6.528, 9.447], [2.72, 5.62, 6.172], [2.025, 2.648, 14.046], [9.665, 4.652, 10.976], [5.865, 1.966, 9.046], [5.631, 8.092, 11.644], [2.536, 2.333, 11.261], [7.583, 8.795, 5.894], [6.082, 9.27, 6.358], [5.259, 1.162, 10.273], [6.674, 9.066, 10.88], [9.142, 7.715, 9.409], [2.229, 6.995, 5.408], [8.65, 1.827, 10.62], [9.071, 9.065, 6.55], [2.196, 9.582, 5.123], [3.741, 6.293, 11.496], [1.453, 8.596, 7.448], [3.56, 4.339, 5.506], [7.718, 8.054, 10.158], [3.37, 10.364, 7.334], [10.401, 8.118, 10.328], [4.518, 7.212, 8.231], [3.714, 2.834, 6.192], [8.271, 1.652, 13.151], [2.882, 3.897, 11.299], [5.619, 9.939, 15.328], [4.405, 4.083, 15.19], [2.684, 1.744, 12.802], [10.195, 1.399, 10.254], [3.689, 1.484, 10.469], [3.457, 1.497, 5.263], [0.292, 9.922, 20.653], [3.796, 2.148, 20.861], [3.792, 3.87, 16.755], [0.429, 3.534, 16.988], [8.706, 0.379, 18.109], [7.295, 0.676, 22.242], [8.654, 4.317, 13.849], [7.291, 9.921, 20.655], [0.414, 6.438, 15.391], [5.498, 8.737, 19.074], [3.528, 1.141, 18.236], [5.543, 7.082, 22.673], [7.299, 4.4, 18.517], [3.794, 0.674, 22.24], [9.419, 2.094, 17.389], [7.266, 9.477, 18.392], [1.978, 7.473, 16.623], [2.043, 8.513, 21.138], [9.044, 3.266, 21.157], [9.042, 4.64, 22.627], [2.044, 1.826, 22.677], [7.899, 5.955, 13.202], [5.543, 8.512, 21.137], [0.142, 9.706, 18.545], [2.257, 2.291, 17.372], [0.746, 7.487, 13.483], [5.815, 6.928, 16.256], [3.967, 5.05, 18.446], [3.829, 9.749, 18.361], [7.292, 5.932, 22.252], [3.792, 5.933, 22.251], [7.484, 6.36, 15.12], [9.042, 7.081, 22.673], [5.542, 9.887, 22.604], [5.526, 3.009, 14.722], [2.041, 4.64, 22.626], [5.544, 3.264, 21.158], [3.906, 6.856, 17.249], [9.056, 5.676, 18.0], [5.59, 10.118, 16.989], [0.293, 5.932, 22.25], [5.479, 3.622, 19.058], [3.791, 4.672, 20.672], [0.294, 0.676, 22.241], [0.164, 8.429, 17.033], [2.768, 9.385, 16.672], [2.465, 7.85, 14.626], [0.292, 4.674, 20.671], [5.543, 4.64, 22.626], [7.294, 4.674, 20.671], [1.777, 5.994, 18.102], [0.293, 2.15, 20.862], [9.046, 9.885, 22.606], [2.042, 7.082, 22.671], [4.896, 5.601, 14.992], [3.793, 7.396, 20.856], [0.292, 7.395, 20.854], [9.043, 8.511, 21.138], [5.292, 8.367, 15.005], [0.706, 1.045, 17.862], [2.045, 3.264, 21.157], [9.044, 1.824, 22.679], [7.293, 7.395, 20.855], [7.295, 2.15, 20.863], [9.125, 3.338, 19.074], [7.43, 8.093, 16.995], [0.304, 4.799, 18.56], [5.546, 1.825, 22.68], [2.044, 9.887, 22.606], [7.67, 3.252, 16.93], [9.006, 8.598, 19.093], [3.788, 9.921, 20.653], [7.593, 2.825, 14.841], [0.344, 9.543, 14.317], [9.142, 7.04, 16.405], [9.058, 10.478, 14.272], [2.174, 3.576, 18.981], [1.48, 5.87, 12.62], [4.428, 0.211, 14.518], [5.969, 5.764, 17.948], [9.22, 1.616, 15.525], [4.82, 1.683, 13.449], [2.15, 1.655, 15.36], [9.854, 3.619, 12.455], [0.035, 4.482, 14.895], [4.088, 7.188, 13.866], [2.01, 8.851, 19.008], [2.437, 10.061, 14.694]]}, "run_times": ["melt and quench of 2 cells with the learned potential PET-MAD, 64 runs (160 atoms): 4,083 to 8,524 s each on 4 vCPUs (AMD EPYC).", "r²SCAN relaxation, 127 runs (160 atoms): 105 to 904 s each on 16 vCPUs (AMD EPYC, Intel Xeon).", "HSE06 single point, 4 runs (160 atoms): 442 to 1,433 s each on 16 vCPUs (AMD EPYC, Intel Xeon)."]}